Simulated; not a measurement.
{"formula": "Ba4Au3Ge20", "space_group": "Pm-3n", "property": "sound speeds, the Debye temperature, and rough estimates of the thermal conductivity", "method": {"name": "Christoffel's equation for sound, starting from the crystal as relaxed in vdW-DF-cx", "program": "VASP 6.6.1", "in_general": "The elastic constants, from strained cells in the ground state's own method, give the speeds and the Debye temperature. Cahill's model gives the conductivity of a glass, and Slack's formula a rough one for the crystal, with no scattering calculated and the anharmonicity guessed from Poisson's ratio. In our test on 51 measured crystals, with r²SCAN's elastic constants, Slack's was typically off by a factor of 2.6, either way. The ground state's own program gives the stresses. Our own scripts fit the elastic constants to them, and apply the published formulas."}, "values": {"longitudinal_sound_speed_of_a_polycrystal_in_km/s": null, "shear_sound_speed_of_a_polycrystal_in_km/s": null, "Debye_mean_of_the_sound_speeds_in_km/s": null, "highest_sound_speed_in_any_direction_in_km/s": null, "lowest_sound_speed_in_any_direction_in_km/s": null, "acoustic_impedance_of_a_polycrystal_in_MRayl": null, "Debye_temperature_from_the_elastic_constants_in_K": null, "least_lattice_thermal_conductivity_at_300_K_by_Cahill's_model_in_W/(m_K)": null, "lattice_thermal_conductivity_at_300_K_by_Slack's_formula_in_W/(m_K)": null}, "structure": {"cell": {"a": 10.815}, "sites": [["Ba", "2a", 0, 0, 0], ["Ba", "6c", 0.25, 0, 0.5], ["Au", "6d", 0.25, 0.5, 0], ["Ge", "16i", 0.1831, 0.1831, 0.1831], ["Ge", "24k", 0, 0.1167, 0.3092]], "relaxed_in": "vdW-DF-cx", "starting_structure": "a calculated one from the Materials Project"}, "notes_on_the_results": {"notes": ["Sound, from the elastic constants by VASP's vdW-DF-cx: not settled, since a strained cell's calculation failed."]}, "run_times": {"this_calculation": ["The learned potential PET-OMat, finite-difference Hessian to precondition DFT's relaxation (54 atoms): 19 s on 4 vCPUs (AMD EPYC).", "VASP, vdW-DF-cx relaxation in a fixed cell for the elastic constants, unfinished (54 atoms, 6×6×6 k-mesh): 10 h on 32 vCPUs (AMD EPYC).", "Together these used 320 vCPU-hours."]}}